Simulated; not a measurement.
{"formula": "Mn3Fe5", "space_group": "Pmm2", "property": "magnetocrystalline anisotropy and orbital moments", "method": {"name": "r²SCAN with spin–orbit coupling, in the projected form, by second variation, summed by tetrahedra, without the spins' canting", "program": "dft", "known_error": "On 20 ferromagnetic metals in our tests, given their measured structures and orders, it had the measured easy direction for 16 and the anisotropy constant within a factor of two for 10, but another order can reverse its sign. r²SCAN has no unique form for spins that can tilt. On 60 random magnets with small cells, in the DFT code but with smearing, older PAW data and coarser k-meshes, the spin–orbit part in its multicollinear form, which we trust less, differed from the projected form's by a median of 21%, and had the other sign for 6."}, "notes": ["These values belong to the calculated collinear order, which may well not be the real one, and another order would have others.", "The anisotropy is for 0 K, and includes the dipolar energy. We haven't tested the orbital moments against measurements.", "The remaining notes are on the crystal's structure and ground state.", "r²SCAN puts the magnetic metals Cr, Fe and Co too low in energy beside many of their compounds, so one that has been made can seem unstable, most of all where that element is among its competing phases.", "r²SCAN can give a metal moments that are too large, or that the real one lacks, and can choose the wrong order.", "r²SCAN's large moments on Mn made several metals' volumes over 5% too large in our tests."], "structure": {"cell": {"a": 2.933, "b": 5.928, "c": 5.729}, "sites": [["Mn", "1a", 0, 0, 0], ["Mn", "2h", 0.5, 0.2523, 0.2463], ["Fe", "1a", 0, 0, 0.5155], ["Fe", "1b", 0, 0.5, 0.5081], ["Fe", "1b", 0, 0.5, 0.9871], ["Fe", "2h", 0.5, 0.2571, 0.7388]], "relaxed_in": "r²SCAN", "starting_structure": "a calculated one from the Alexandria database"}, "values": {"anisotropy_constant_MJ_per_m3": 0.065, "anisotropy_energy_meV_per_magnetic_atom": 0.0051, "easy_axis": "a", "hard_axis": "c", "direction_is_clear_of_the_k_point_error": true, "orbital_moments_μB": {"spins along a": {"Mn1": 0.006, "Mn2": 0.005, "Fe1": 0.046, "Fe2": 0.046, "Fe3": 0.049, "Fe4": 0.047}, "spins along b": {"Mn1": 0.006, "Mn2": 0.005, "Fe1": 0.045, "Fe2": 0.047, "Fe3": 0.048, "Fe4": 0.047}}}, "ground_state": {"method": "r²SCAN", "program": "dft", "energy_above_hull_meV_per_atom": 57, "magnetic_order": "antiferromagnetic"}, "notes_on_the_results": {"notes": ["In the calculated order, spins are parallel out to 2.50 Å, and opposed in all of the Mn1–Mn2 pairs at 2.53 Å and in all of the Fe3–Mn2 pairs at 2.55 Å. An element's sites are numbered as they come in the structure. The real crystal's pattern can be another.", "Spin–orbit coupling is added to the collinear state by second variation. In r²SCAN the spin moments within atomic spheres are Mn1 ±3.38, Mn2 ±3.29, Fe1 ±2.82, Fe2 ±2.72, Fe3 ±2.85, Fe4 ±2.77 μB. The magnetic atoms are taken to be those of Mn1, Mn2, Fe1, Fe2, Fe3 and Fe4.", "The easiest direction is a. Spins along b cost 0.0051 meV per magnetic atom more, and along c, the hardest, 0.1663. The barrier between the first two is K = 0.065 MJ/m³, to within about 0.012 from the k-points and how they are summed.", "In meV per magnetic atom, the energy along b less that along a is made of +0.0050 from spin–orbit coupling in second variation with smearing, −0.0014 from removing the smearing and +0.0015 from the dipolar fields between the atoms (without a sample's shape). Half the change in each element's spin–orbit energy is Mn +0.0027, Fe +0.0022. That splits what two elements cause together equally between them, and would add up to the first part if second order were exact.", "Orbital moments are means over a site's atoms, projected on orthogonalised (Löwdin) atomic orbitals, in second variation, and positive where parallel to the atom's spin.", "The dipolar part is summed over the spin density of the run without spin–orbit coupling. It leaves out each atom's field on itself, taking an atom to be all the points that lie nearest to it. With touching spheres as the atoms, it would be +0.0016 meV per magnetic atom, in place of +0.0015.", "In its projected form, r²SCAN sees the spin density only along the direction that is being tested, so a tilt of the spins away from that direction has no exchange field. Symmetry lets the spins cant when they lie along some of these directions. The projected form leaves out the energy of that canting, which can exceed the whole anisotropy, and reverse its sign.", "The finest k-mesh has 1,600 points. The directions' energies are summed on it by tetrahedra, which have no smearing but converge more slowly with the k-mesh. The density, the spin and orbital moments and the elements' shares have a Gaussian smearing of 0.1 eV. The PAW data and the cutoff, of 561 eV, are the defaults of the DFT code."]}, "run_times": {"this_property": ["r²SCAN single point (16 atoms, 200 k-points, spin-polarised): 2.0 min on 8 vCPUs (Intel Xeon).", "NumPy and SciPy, dipolar sum over the spin density: 14 s on 8 vCPUs (Intel Xeon).", "r²SCAN single point with force-theorem magnetic anisotropy, continued from the converged state (16 atoms, 200 k-points, 1,600-point k-mesh for the non-self-consistent bands, spin-polarised): 22 min on 8 vCPUs (Intel Xeon).", "Together these used 3.3 vCPU-hours."]}}